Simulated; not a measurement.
{"formula": "BaFe(SeO4)2", "space_group": "P-1", "property": "refractive index and optical absorption", "method": {"name": "r²SCAN+U by independent particles, moved to HSE06's gap, without excitons, local fields, phonons or spin–orbit coupling", "program": "dft", "known_error": "We have no test on magnets, and in our tests on 54 other crystals with direct gaps over 1.2 eV, it missed the refractive index measured below the gap by 3% on average."}, "notes": ["In a magnet one shift for all transitions is crude, and those within an ion's own shell, which colour many such crystals, are missing.", "The onsets share the error of HSE06's gap. In our tests on 44 magnetic insulators of 3d metals, HSE06 missed the measured gap, mostly an edge of absorption, by 0.7 eV on average, and was usually too wide.", "The remaining notes are on the crystal's structure and ground state.", "The crystal's structure is within 0.1 Å of space group R-3.", "In our tests on oxides, the gap in r²SCAN with a U missed measured ones by 0.5 eV on average, and was about as often too wide as too narrow.", "r²SCAN+U can choose the wrong magnetic order, or give one to a crystal that really has none.", "With a U, an order of the d orbitals can distort a crystal far more than it really does."], "caution": "The crystal's structure or ground state is in some doubt; see the notes after the results.", "structure": {"cell": {"a": 5.038, "b": 5.061, "c": 8.101, "alpha": 108.05, "beta": 90.21, "gamma": 119.64}, "sites": [["Ba", "1a", 0, 0, 0], ["Fe", "1f", 0.5, 0, 0.5], ["Se", "2i", 0.2426, 0.4868, 0.729], ["O", "2i", 0.0949, 0.8609, 0.3303], ["O", "2i", 0.2263, 0.7608, 0.6674], ["O", "2i", 0.3161, 0.6322, 0.9476], ["O", "2i", 0.4676, 0.5615, 0.3317]], "relaxed_in": "r²SCAN+U (U = 2.5 eV on Fe)", "starting_structure": "a calculated one from the Alexandria database"}, "values": {"refractive_index_at_long_wavelengths": 1.83, "electronic_permittivity": 3.34, "refractive_index_at_589_nm": 1.86, "refractive_index_at_589_nm_by_polarisation": {"nearly perpendicular to the ab plane": 1.82, "at 23° from b": 1.88, "at 51° from a": 1.88}, "birefringence_at_long_wavelengths": 0.057, "birefringence_at_589_nm": 0.064, "abbe_number": 37, "onset_of_direct_absorption_at_1_per_μm_eV": 3.71, "onset_above_band_gap_eV": 0.96, "onset_of_direct_absorption_at_10_per_μm_eV": 5.65, "direct_absorption_at_589_nm_per_μm": 0, "efficiency_of_an_ideal_solar_cell_0.5_μm_thick_by_direct_absorption_percent": 0.9}, "ground_state": {"method": "r²SCAN+U", "program": "dft", "energy_above_hull_meV_per_atom": 66, "magnetic_order": "ferromagnetic", "kind_of_order_is_decided_in_this_method": false}, "notes_on_the_results": {"notes": ["Every transition is moved up by 0.64 eV, which makes the least direct gap 2.89 eV, as in HSE06. The band gap in HSE06 is 2.75 eV, and without a phonon or the flip of a spin nothing is absorbed between the two.", "The transition across r²SCAN+U's least direct gap, at Γ, is forbidden or nearly so: its Kane energy 2|p|²/m is under 0.01 eV. The first transition at that point whose mean Kane energy is 1 eV or more lies 2.65 eV higher.", "Direct absorption that is under 1 per μm, but can still matter in a thick piece, begins at the least direct gap of 2.89 eV.", "Some polarisation reaches 1 per μm at 3.54 eV, and at 5.18 eV all of them do, a spread of 1.64 eV. The first polarisation lies at 36° from c and the last at 43° from b, 80° apart. In between, the strongest absorption falls back to 0.71 per μm, at 4.82 eV.", "Up to 10 eV, the mean ε₂, smoothed, has peaks of 0.18 at 4.2 eV, 3.9 at 8.1 eV and 3.2 at 9.2 eV.", "Sunlight (AM1.5G) offers 3.5 mA/cm² above the band gap of 2.75 eV, of which a film 500 nm thick on a mirror, with no reflection at its front, absorbs 0.4 by direct transitions. With only the radiative loss of a perfect absorber with that gap, a film's efficiency would be 0.9%.", "The remaining notes are on the crystal's structure and ground state.", "The crystal's relaxation began in space group R-3 with 12 atoms in the primitive cell, and didn't keep that symmetry.", "The magnetic order is undecided, since the lowest states are too close to rank with confidence.", "The gap depends on the order: in r²SCAN+U and on the same k-points, another state, with opposed spins and no net moment, has a gap that is 0.07 eV wider."]}, "run_times": {"this_property": ["HSE06 single point with band energies (12 atoms, 48 k-points, bands at 5 k-points, spin-polarised): 56 s on 16 vCPUs (AMD EPYC).", "r²SCAN+U single point with independent-particle optics, 2 runs (12 atoms, 256 k-points, spin-polarised): 66 s (1 k-point for the optics, 28 empty bands) and 9.3 min (47 empty bands) on 16 vCPUs (AMD EPYC).", "Together these used 3.0 vCPU-hours."]}}